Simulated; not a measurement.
{"formula": "Ra2YbAmO6", "space_group": "Fm-3m", "property": "band gap", "method": {"name": "HSE06, without phonons or spin–orbit coupling", "program": "our DFT code", "known_error": "We have no test on such magnets, and in our tests on four magnetic dioxides of actinides HSE06 missed the measured gap by 0.3 eV on average."}, "notes": ["The least direct gap is taken within one spin.", "Whether the gap is direct is judged in the zone of the magnetic cell, which is twice as large as the crystal's primitive cell and folds its bands.", "With americium this gap may depend on the code: in our one test, of its diiodide, VASP's was 0.4 eV narrower than our DFT code's.", "HSE06 with spin–orbit coupling isn't set up here for magnets.", "Spin–orbit coupling, which is left out, splits a partly filled f shell, and may change this gap markedly.", "The remaining notes are on the crystal's structure and ground state.", "Nearly all the compounds of Am and Ra from which the hull is built are copies of like elements' compounds, so a missing competing phase is likelier than usual.", "r²SCAN binds trivalent Yb too weakly, by about 0.6 eV for each Yb atom beyond its usual error, and divalent YbCl₂ by 0.4, in our tests against measurement. It also puts Yb's filled 4f levels too high, which narrows the gap of a compound of divalent Yb or closes it.", "A partly filled 5f shell has several states in r²SCAN, and a calculation can end in one that is up to 0.1 eV per atom above the lowest, with another gap and another ranking of the magnetic orders. In our tests against measurement, r²SCAN bound trivalent americium too weakly, by about 0.8 eV for each Am atom, and tetravalent by 0.4. So it can make americium divalent where it really isn't.", "The ground state's moments on americium are the spins alone, without the orbital moments that spin–orbit coupling brings. In trivalent americium, the usual kind, the orbital moment cancels the spin, so americium may really have no moment.", "r²SCAN puts the filled 5f levels of americium too high and the empty ones too low, so the real gap may be much wider than r²SCAN's, as it was by 1.5 to 2 eV in our tests of three dioxides.", "r²SCAN can choose the wrong magnetic order, or give one to a crystal that really has none."], "caution": "The crystal's structure or ground state is in some doubt; see the notes after the results.", "values": {"band_gap_eV": 3.07, "gap_type": "between opposite spins", "least_direct_gap_eV": 3.08, "band_gap_with_spin_orbit_eV": null}, "structure": {"cell": {"a": 8.692}, "sites": [["Ra", "8c", 0.25, 0.25, 0.25], ["Yb", "4a", 0, 0, 0], ["Am", "4b", 0.5, 0.5, 0.5], ["O", "24e", 0.2544, 0, 0]], "relaxed_in": "r²SCAN", "starting_structure": "a guess, made by putting other elements into another crystal's structure, with its cell estimated from like compounds, by learned potentials and a fit to DFT's volumes"}, "ground_state": {"method": "r²SCAN", "program": "our DFT code", "energy_above_hull_meV_per_atom": 0, "band_gap_eV": 0.54, "magnetic_order": "ferrimagnetic"}, "notes_on_the_results": {"notes": ["The valence top is in the minority spin, and the conduction bottom in the other.", "The remaining notes are on the crystal's structure and ground state.", "Against the structure on which the magnetic orders were first compared, the lowest one's relaxation strains the crystal by up to 1.4%.", "A further run with spin–orbit coupling ended with markedly other moments than the ground state's, which may or may not be the coupling's doing."]}, "run_times": {"this_property": ["Our DFT code, HSE06 single point with band energies, 2 runs (20 atoms, 15 k-points, bands at 6 k-points, spin-polarised): 14 to 16 min each on 32 vCPUs (Intel Xeon).", "Our DFT code, PBEsol+U single point, 6 runs (20 atoms, 15 k-points, spin-polarised): 99 s to 7.8 min each on 4 vCPUs (Intel Xeon), summing to 23 min.", "Our DFT code, PBEsol+U search for the lowest filling of the orbitals (20 atoms, 15 k-points, spin-polarised, light settings): 5.3 min on 4 vCPUs (Intel Xeon).", "Together these used 18 vCPU-hours."]}}